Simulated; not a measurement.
{"formula": "LaGaO3", "space_group": "Pnma", "property": "the elastic constants, and the bulk, shear and Young's moduli", "method": {"name": "small strains, starting from the crystal as relaxed in optB88-vdW", "program": "VASP 6.6.1", "run_in": "optB88-vdW", "as_run": ["VASP strained the relaxed crystal, in optB88-vdW."], "in_general": "The cell is strained slightly along each independent direction, its atoms are relaxed, and the elastic constants are read from the stresses, in the ground state's own method and magnetic order. The moduli are Hill's means for a dense polycrystal at 0 K. They say how a perfect crystal gives at first, and nothing of when it yields or breaks. Our DFT code, VASP or ABINIT gives the forces and stresses, and our own scripts fit the constants to them. Outside our DFT code they also relax the atoms, and they correct VASP's stress for its cutoff."}, "notes": ["VASP strained the relaxed crystal, in optB88-vdW."], "structure": {"cell": {"a": 5.554, "b": 7.851, "c": 5.553}, "sites": [["La", "4c", 0.0293, 0.25, 0.4935], ["Ga", "4a", 0, 0, 0], ["O", "4c", -0.0126, 0.25, 0.926], ["O", "8d", 0.2178, 0.5397, 0.7184]], "relaxed_in": "optB88-vdW", "starting_structure": "a measured one from the Crystallography Open Database"}, "values": {"bulk_modulus_in_GPa": 162, "shear_modulus_in_GPa": 79, "Young's_modulus_in_GPa": 204}, "notes_on_the_results": {"notes": ["Elastic constants in GPa (atoms relaxed under strains of about 1%, x along a and y in the plane of a and b): C₁₁ = 243, C₁₂ = 104, C₁₃ = 106, C₂₂ = 249, C₂₃ = 135, C₃₃ = 291, C₄₄ = 92.1, C₅₅ = 66.7, C₆₆ = 96.6.", "A polycrystal, by Hill's mean: bulk modulus 162 GPa, shear modulus 79.2 GPa, Young's modulus 204 GPa, Poisson's ratio 0.29."]}, "run_times": {"this_calculation": ["The learned potential PET-OMat, finite-difference Hessian to precondition DFT's relaxation, 7 runs (20 atoms): 9 to 10 s each on 4 vCPUs (AMD EPYC), summing to 68 s.", "VASP, optB88-vdW relaxation in a fixed cell for the elastic constants, 7 runs (20 atoms, 72 k-points): from 3.7 min (2 steps) to 19 min (3 steps) on 32 vCPUs (AMD EPYC), summing to 62 min.", "Together these used 33 vCPU-hours."]}}